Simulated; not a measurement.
{"formula": "Sr2IrInC", "space_group": "P4/mmm", "property": "orbital make-up of the electronic states", "method": {"name": "r²SCAN, with Löwdin's projections of the states", "program": "our DFT code", "known_error": "In our tests on 61 crystals, our DFT code and VASP agreed within 0.05 eV on a centre and 1 point on a share nine times in ten, but another choice of orbitals often changes a share by 10 to 60% of itself, and typically moves a centre by 0.1 eV, or by 0.3 for an early metal's d and 0.7 for a metal's p."}, "notes": ["Our DFT code projects the states on free atoms' orbitals, made orthogonal by Löwdin's method, and our own script averages over energy, so counts and shares are approximate.", "A shell's centre is the mean energy of the middle 80% of its filled states, over all its element's atoms, and its marks are the means around their 10% and 90% points. Its count includes its share of the bonds, so a formally empty shell has one too.", "Energies are from the Fermi level, and states are counted down to −12 eV, or −17 for In 5s, In 5p and C 2p. A shell may have gaps between its marks, so its centre is a mean and needn't be a level. Weight in a distant band can pull a mark far out, and the centre too.", "Densities of states are of both spins, and are converged to about 5%, except beside narrow peaks and in dips. Those at the Fermi level are averaged over about 0.1 eV, so beside a steep edge they take in its tail.", "The rest of the states lies in shells that aren't named, such as most elements' outer s, or in no orbital, as between the atoms. Most metals' empty p shells aren't projected on, so their neighbours' counts and shares take in part of that weight.", "The empty d shell of Sr is projected on for the shares, and not for the counts.", "The d shell of Sr is wide enough to take in part of the neighbours' states, so its weight at the Fermi level can be too high.", "These states are calculated without spin–orbit coupling, which would split In 5p and Ir 5d."], "values": {"filled_shells": {"Ir 5d": {"electrons_per_atom": 7.9, "centre_eV": -2.6, "lower_mark_eV": -5.1, "upper_mark_eV": -1.4}, "In 5s": {"electrons_per_atom": 1.6, "centre_eV": -5.43, "lower_mark_eV": -6.2, "upper_mark_eV": -3.2}, "In 5p": {"electrons_per_atom": 2.5, "centre_eV": -1.39, "lower_mark_eV": -3.2, "upper_mark_eV": -0.2}, "C 2p": {"electrons_per_atom": 3.5, "centre_eV": -3.2, "lower_mark_eV": -5.7, "upper_mark_eV": -0.9}}, "states_at_the_fermi_level_per_eV_per_atom": 0.4, "mean_states_per_eV_per_atom_in_ranges_from_the_fermi_level": {"−1.5 to 0 eV": 0.47, "−0.3 to 0 eV": 0.42, "0 to 0.3 eV": 0.36, "0 to 1.5 eV": 0.47}, "shares_at_the_fermi_level_percent": {"In 5p": 36, "Sr 4d": 30, "Ir 5d": 15, "C 2p": 10, "In 5s": 1, "the rest": 7}, "states_at_the_fermi_level_per_eV_per_atom_of_its_element": {"Sr 4d": 0.3, "Ir 5d": 0.3, "In 5s": 0.028, "In 5p": 0.72, "C 2p": 0.19}}, "structure": {"cell": {"a": 5.554, "c": 3.879}, "sites": [["Sr", "2e", 0, 0.5, 0.5], ["Ir", "1a", 0, 0, 0], ["In", "1c", 0.5, 0.5, 0], ["C", "1b", 0, 0, 0.5]], "relaxed_in": "r²SCAN", "starting_structure": "a calculated one from the Alexandria database"}, "ground_state": {"method": "r²SCAN", "program": "our DFT code", "energy_above_hull_meV_per_atom": 92, "magnetic_order": "none"}, "notes_on_the_results": {"notes": ["Within 1.5 eV of the Fermi level the density of states, per eV and atom and averaged over about 0.1 eV, is highest (0.60) at +1.00 eV. Within 1.5 eV of the Fermi level it is lowest (0.35) at +0.10 eV."]}, "run_times": {"this_property": ["Our DFT code, r²SCAN single point with density of states, 2 runs (5 atoms, 441 k-points, 2,448-point k-mesh for the density of states): 36 to 37 s each on 4 vCPUs (AMD EPYC).", "Of these, the runs added for the analysis of the shells (methods run: r²SCAN) used 2.4 vCPU-minutes.", "Of these, the runs added for the analysis of the Fermi level (methods run: r²SCAN) used 2.5 vCPU-minutes.", "A calculation may also rest on runs that weren't added for it."]}}